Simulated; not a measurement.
{"formula": "Zr2Fe2Ni5", "space_group": "C2/m", "property": "relaxed structure and formation energy", "method": {"name": "r²SCAN", "program": "dft", "known_error": "On magnetic metals in our tests, it missed measured formation enthalpies by 0.08 eV per atom and volumes by 2% on average. Its competing phases and elements may have used any of our builds. Put on one zero, their energies agreed within 0.13 meV per atom in nine of ten, but about one magnetic run in fifty ended in another state."}, "notes": ["A learned potential took the relaxation's first steps, and DFT finished it. No distortion of lower symmetry was looked for, except any that an order of spins or orbitals brings, so the crystal may be unstable against one.", "The hull is built from a list of measured and predicted phases of these elements, in the same method. Most of those were relaxed by a learned potential and then loosely by DFT, which in a few left the potential's cell as it was.", "In our tests the cohesive energies of 22 transition metals missed by 0.4 eV per atom on average, and a compound carries its elements' errors in proportion.", "The states at the Fermi level are averaged over about 0.1 eV.", "A label such as Ni1 counts that element's sites, in the structure's order.", "The formation energy is relative to ω-Zr (lower in r²SCAN than its usual form), ferromagnetic bcc Fe and ferromagnetic fcc Ni.", "Our list of phases has no other structure of this formula, so none was compared.", "r²SCAN puts the magnetic metals Cr, Fe and Co too low in energy beside many of their compounds, so one that has been made can seem unstable, most of all where that element is among its competing phases. In our tests, the formation energies of CoSb, Co₂P, Zr₂Co, HfCo₂, FeGe, FeSi and Cr₃Si lay about 0.1 to 0.2 eV per atom above measured ones, but those of Pt's alloys with Cr or Fe (CrPt₃, FePt, FePt₃ and Fe₃Pt) lay about as far below.", "r²SCAN can give a metal moments that are too large, or that the real one lacks, and can choose the wrong order."], "values": {"formation_energy_eV_per_atom": -0.316, "energy_above_hull_meV_per_atom": 36, "cohesive_energy_eV_per_atom": 5.2, "band_gap_eV": 0.0, "states_at_fermi_level_per_eV_per_atom": 0.56, "unenhanced_sommerfeld_coefficient_mJ_per_K2_per_mol_of_atoms": 1.32, "density_g_per_cm3": 8.28, "volume_Å3_per_atom": 13.09, "magnetic_order": "ferromagnetic", "kind_of_order_is_decided_in_this_method": true, "net_moment_μB_per_formula_unit": 6.02, "dimensions_of_bonding": 3, "is_polar": false, "nearest_neighbours_Å": {"Fe–Fe": 2.32, "Fe–Ni": 2.4, "Ni–Ni": 2.4, "Zr–Ni": 2.71}, "neighbours": {"Zr": "10 Ni at 2.71 to 2.89 Å, 4 Fe (2 at 2.92 and 2 at 2.94 Å) and 2 Zr at 3.34 and 3.37 Å", "Fe": "2 Fe at 2.32 Å, 6 Ni (2 at 2.40 and 4 at 2.48 Å) and 4 Zr (2 at 2.92 and 2 at 2.94 Å) [icosahedron]", "Ni1": "4 Fe at 2.40 Å, 4 Ni at 2.50 Å and 4 Zr (2 at 2.84 and 2 at 2.89 Å) [icosahedron]", "Ni2": "6 Ni at 2.40 to 2.79 Å, 2 Fe at 2.48 Å and 4 Zr (2 at 2.71, 1 at 2.76 and 1 at 2.83 Å)"}, "lowest_mixture_of_other_formulas": [{"formula": "ZrNi3", "space_group": "P6_3/mmc", "share_of_atoms": 0.738, "formation_energy_eV_per_atom": -0.441, "structure_is_from": "the Materials Project"}, {"formula": "ZrFe5", "space_group": "F-43m", "share_of_atoms": 0.227, "formation_energy_eV_per_atom": -0.113, "structure_is_by_analogy": true}, {"formula": "Fe15Ni", "space_group": "Pm-3m", "share_of_atoms": 0.036, "formation_energy_eV_per_atom": -0.029, "structure_is_by_analogy": true}], "energy_above_that_mixture_meV_per_atom": 36}, "structure": {"cell": {"a": 4.642, "b": 8.381, "c": 6.357, "beta": 107.63}, "sites": [["Zr", "4i", 0.3782, 0, 0.722], ["Fe", "4e", 0.25, 0.25, 0], ["Ni", "2a", 0, 0, 0], ["Ni", "8j", 0.1421, 0.1662, 0.3432]], "relaxed_in": "r²SCAN", "before_relaxation": {"source": "a calculated one, made by putting other elements into a structure from the Materials Project or the Crystallography Open Database and relaxing it with the learned potential PET-OMat", "space_group": "C2/m", "cell": {"a": 4.646, "b": 8.332, "c": 6.333, "beta": 106.31}, "sites": [["Zr", "4i", 0.3875, 0, 0.7278], ["Fe", "4e", 0.25, 0.25, 0], ["Ni", "2a", 0, 0, 0], ["Ni", "8j", 0.1311, 0.1689, 0.3421]]}}, "run_times": {"relaxation_and_ground_state": ["The learned potential PET-OMat, first guess at the structure, which DFT may not use (9 atoms): 16 s on 4 vCPUs (Intel Xeon).", "r²SCAN single point, 16 runs: from 8 s (9 atoms, 81 k-points, spin-polarised) to 9.7 min (18 atoms, 180 k-points, spin-polarised, light settings) on 4 vCPUs, summing to 27 min.", "r²SCAN single point (36 atoms, 120 k-points, spin-polarised, light settings): 45 s on 16 vCPUs (AMD EPYC).", "r²SCAN single point, 2 runs (spin-polarised): 4 s (18 atoms, 384 k-points) and 5 s (36 atoms, 192 k-points) on one H100 GPU.", "r²SCAN relaxation, 2 runs (spin-polarised): 23 s (18 atoms, 192 k-points, 5 steps) and 52 s (9 atoms, 324 k-points, 6 steps) on 16 vCPUs (AMD EPYC).", "r²SCAN relaxation (36 atoms, 105 k-points, spin-polarised, 5 steps): 5 s on one H100 GPU.", "r²SCAN relaxation (18 atoms, 168 k-points, spin-polarised, 6 steps): 3.3 min on 4 vCPUs (AMD EPYC).", "r²SCAN single point (9 atoms, 384 k-points, spin-polarised, light settings): 2.0 min on 4 vCPUs (Intel Xeon 6975P-C).", "r²SCAN single point with band energies, 2 runs (9 atoms, 768 k-points, spin-polarised): 30 s (bands at 255 k-points) and 37 s (bands at 254 k-points) on 16 vCPUs (AMD EPYC).", "Together these used 3.0 vCPU-hours and 14 s of an H100."]}}